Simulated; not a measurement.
{"formula": "NiPt", "space_group": "C2/m", "property": "magnetic ground state among collinear orders", "method": {"name": "r²SCAN", "program": "dft", "known_error": "On metals of V to Ni other than oxides and halides in our tests, it told rightly whether a magnet has a net moment or is an antiferromagnet in 82 of 96, made strong magnets' net moments 14% too large on average, and gave moments to 13 of 22 that have no magnetic order. Its competing phases and elements may have used any of our builds. Put on one zero, their energies agreed within 0.13 meV per atom in nine of ten, but about one magnetic run in fifty ended in another state."}, "notes": ["The moments are spins alone, and a site's is that within a sphere whose radius is about 0.4 of its atom's shortest bond.", "The values with spin–orbit coupling rest on a further run, with no atom moved and the spins started along c. All the others leave it out.", "Moments that are too large can reverse the polarisation's sign, as they do in iron.", "In our tests r²SCAN made most magnetic metals' net moments too large, a few by over half. A weak moment can be several times too large, and even a large one may not be real."], "caution": "Some of these results are doubtful; see the notes after them.", "values": {"magnetic_order": "ferromagnetic", "kind_of_order_is_decided_in_this_method": true, "net_moment_μB_per_formula_unit": 1.25, "magnetisation_T": 0.55, "site_moments_μB": {"Ni": 0.95, "Pt": 0.38}, "spin_polarisation_at_fermi_level_percent": -69, "with_spin_orbit": {"sizes_of_spin_moments_μB": {"Ni": 0.92, "Pt": 0.36}, "net_spin_moment_μB_per_formula_unit": 1.2}, "without_it_on_the_same_k_points": {"sizes_of_spin_moments_μB": {"Ni": 0.95, "Pt": 0.38}, "net_spin_moment_μB_per_formula_unit": 1.25}, "list_of_orders_from_another_structure_or_filling": [{"order": "parallel spins", "energy_meV_per_magnetic_atom": 0}, {"order": "spins opposed in none of the Ni–Ni pairs at 2.42 Å and half at 3.28 Å (no moment on Pt)", "energy_meV_per_magnetic_atom": 28}, {"order": "spins opposed in half of the Ni–Ni pairs at 2.42 Å and none at 3.28 Å (no moment on Pt)", "energy_meV_per_magnetic_atom": 45}, {"order": "spins opposed in all of the Ni–Ni pairs at 2.42 Å and half at 3.28 Å (no moment on Pt)", "energy_meV_per_magnetic_atom": 47}]}, "measured": ["Measured on Ni0.5Pt0.5 (alloy, Fm-3m): ordered moment 0.28 μB (for Ni, magnetic diffuse neutron scattering).", "Measured on Ni0.5Pt0.5 (alloy, Fm-3m): ordered moment 0.17 μB (for Pt, magnetic diffuse neutron scattering).", "Measured on NiPt (disordered, Fm-3m): saturation moment per atom 0.25 μB (disordered, vibrating sample magnetometer).", "Measured on Ni0.5Pt0.5 (alloy, Fm-3m): saturation moment per atom 0.22 μB (average moment per atom)."], "structure": {"cell": {"a": 8.835, "b": 2.71, "c": 4.486, "beta": 101.94}, "sites": [["Ni", "4i", 0.1308, 0, 0.3702], ["Pt", "4i", 0.3803, 0, 0.146]], "relaxed_in": "r²SCAN", "starting_structure": "a calculated one from the Alexandria database"}, "ground_state": {"method": "r²SCAN", "program": "dft", "energy_above_hull_meV_per_atom": 35}, "notes_on_the_results": {"notes": ["By their coarse meshes of k-points, the list's energies can be several meV off.", "The runs in the list of orders had another structure, spin state or filling of the orbitals than the ground state, so their energies don't measure the coupling of its spins.", "The polarisation is averaged over about 0.1 eV, and is negative since it favours the minority spin.", "The crystal's relaxation began in space group Imma with 4 atoms in the primitive cell, and didn't keep that symmetry.", "The crystal lies 35 meV per atom above another structure of this formula, one from the Materials Project in space group P4/mmm.", "This is the lowest state found from 12 collinear starts. The list's distances and energies, per Ni, are from rougher runs with fewer k-points, on the structure to which parallel spins first relaxed. With the two compared states relaxed and with the full k-points, the best other state lies 55 meV per Ni higher. The list leaves out further states, from +51 up.", "Parallel spins gain 123 meV per Ni by a distortion that changes the crystal's symmetry, to which an opposed order led, and the comparison allows for that."]}}